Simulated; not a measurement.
{"formula": "Ca2MgAu4Ga3", "space_group": "P-4m2", "property": "relaxed structure and formation energy", "method": {"name": "r²SCAN", "program": "our DFT code", "known_error": "On alloys and other crystals with few anions or none in our tests, it missed measured formation enthalpies by 0.05 eV per atom and volumes by 1.5% on average. Its competing phases and elements may have used any of our builds. Put on one zero, their energies agreed within 0.13 meV per atom in nine of ten, but about one magnetic run in fifty ended in another state."}, "notes": ["A learned potential took the relaxation's first steps, and DFT finished it. No distortion of lower symmetry was looked for, except any that an order of spins or orbitals brings, so the crystal may be unstable against one.", "The values with spin–orbit coupling rest on a further run, with no atom moved. All the others leave it out. In our tests on six compounds, our DFT code and VASP differed by 0.01 eV per atom on average in the coupling's effect on the formation energy.", "The hull is built from a list of measured and predicted phases of these elements, in the same method. Most of those were relaxed by a learned potential and then loosely by DFT, which in a few left the potential's cell as it was.", "In our tests the cohesive energies of 22 transition metals missed by 0.4 eV per atom on average, and a compound carries its elements' errors in proportion.", "The states at the Fermi level are averaged over about 0.1 eV.", "A label such as Au1 counts that element's sites, in the structure's order.", "The formation energy is relative to fcc Ca, hcp Mg, fcc Au and α-Ga.", "Our list of phases has no other structure of this formula, so none was compared."], "values": {"formation_energy_eV_per_atom": -0.626, "energy_above_hull_meV_per_atom": 31, "cohesive_energy_eV_per_atom": 3.43, "band_gap_eV": 0.0, "states_at_fermi_level_per_eV_per_atom": 0.42, "unenhanced_sommerfeld_coefficient_mJ_per_K2_per_mol_of_atoms": 0.99, "density_g_per_cm3": 8.83, "volume_Å3_per_atom": 20.72, "magnetic_order": "none", "formation_energy_with_spin_orbit_eV_per_atom": -0.644, "band_gap_with_spin_orbit_eV": 0.0, "states_at_fermi_level_with_spin_orbit_per_eV_per_atom": 0.41, "dimensions_of_bonding": 3, "is_polar": false, "nearest_neighbours_Å": {"Au–Ga": 2.51, "Mg–Au": 2.68, "Ca–Ga": 3.29}, "neighbours": {"Ca": "6 Ga (4 at 3.29 and 2 at 3.61 Å), 8 Au (4 at 3.34 and 4 at 3.39 Å) and 2 Mg at 3.61 Å", "Mg": "4 Au at 2.68 Å, 4 Ga at 3.07 Å and 4 Ca at 3.61 Å [distorted cuboctahedron]", "Au1 and Au2": "4 Ga at 2.59 Å, 4 Au at 3.07 Å and 4 Ca at 3.39 Å [distorted cuboctahedron]", "Au3": "3 Ga (1 at 2.51 and 2 at 2.68 Å), 2 Mg at 2.68 Å and 4 Ca at 3.34 Å", "Ga1": "4 Au at 2.68 Å, 4 Mg at 3.07 Å and 4 Ca at 3.61 Å [distorted cuboctahedron]", "Ga2": "5 Au (1 at 2.51 and 4 at 2.59 Å) and 4 Ca at 3.29 Å"}, "lowest_mixture_of_other_formulas": [{"formula": "Ca3Au4Ga4", "space_group": "Immm", "share_of_atoms": 0.55, "formation_energy_eV_per_atom": -0.697, "structure_is_from": "Alexandria"}, {"formula": "CaAu2Ga2", "space_group": "P4/nmm", "share_of_atoms": 0.25, "formation_energy_eV_per_atom": -0.605, "structure_is_by_analogy": true}, {"formula": "MgAu", "space_group": "Pm-3m", "share_of_atoms": 0.2, "formation_energy_eV_per_atom": -0.61, "structure_is_from": "the Materials Project"}], "energy_above_that_mixture_meV_per_atom": 31}, "structure": {"cell": {"a": 4.341, "c": 10.998}, "sites": [["Ca", "2g", 0, 0.5, 0.2627], ["Mg", "1a", 0, 0, 0], ["Au", "1c", 0.5, 0.5, 0.5], ["Au", "1d", 0, 0, 0.5], ["Au", "2g", 0, 0.5, 0.8572], ["Ga", "1b", 0.5, 0.5, 0], ["Ga", "2g", 0, 0.5, 0.6292]], "relaxed_in": "r²SCAN", "before_relaxation": {"source": "a calculated one from the Alexandria database", "space_group": "P-4m2", "cell": {"a": 4.307, "c": 11.493}, "sites": [["Ca", "2g", 0, 0.5, 0.2617], ["Mg", "1a", 0, 0, 0], ["Au", "1c", 0.5, 0.5, 0.5], ["Au", "1d", 0, 0, 0.5], ["Au", "2g", 0, 0.5, 0.8545], ["Ga", "1b", 0.5, 0.5, 0], ["Ga", "2g", 0, 0.5, 0.633]]}}, "notes_on_the_results": {"notes": ["No lower state came from starting with parallel spins."]}, "run_times": {"relaxation_and_ground_state": ["The learned potential PET-MAD, first guess at the structure, which DFT may not use (10 atoms): 12 s on 4 vCPUs (AMD EPYC).", "Our DFT code, r²SCAN single point, 5 runs (10 atoms): from 15 s (144 k-points, light settings) to 34 s (432 k-points) on 4 vCPUs (AMD EPYC), summing to 1.9 min.", "Our DFT code, r²SCAN relaxation (10 atoms, 196 k-points, 5 steps): 13 s on 16 vCPUs (AMD EPYC).", "Our DFT code, r²SCAN single point with band energies (10 atoms, 256 k-points, bands at 121 k-points): 18 s on 16 vCPUs (AMD EPYC).", "Our DFT code, r²SCAN single point with density of states (10 atoms, 147 k-points, 1,176-point k-mesh for the density of states): 15 s on 16 vCPUs (AMD EPYC).", "Our DFT code, r²SCAN+SOC single point with density of states (10 atoms, 147 k-points, 1,176-point k-mesh for the density of states): 55 s on 16 vCPUs (AMD EPYC).", "Together these used 36 vCPU-minutes."]}}